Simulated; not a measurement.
{"formula": "PaIrAl5", "space_group": "P4/mmm", "property": "orbital make-up of the electronic states", "method": {"name": "r²SCAN, with Löwdin's projections of the states", "program": "our DFT code", "known_error": "In our tests on 61 crystals, our DFT code and VASP agreed within 0.05 eV on a centre and 1 point on a share nine times in ten, but another choice of orbitals often changes a share by 10 to 60% of itself, and typically moves a centre by 0.1 eV, or by 0.3 for an early metal's d and 0.7 for a metal's p."}, "notes": ["Our DFT code projects the states on free atoms' orbitals, made orthogonal by Löwdin's method, and our own script averages over energy, so counts and shares are approximate.", "A shell's centre is the mean energy of the middle 80% of its filled states, over all its element's atoms, and its marks are the means around their 10% and 90% points. Its count includes its share of the bonds, so a formally empty shell has one too.", "Energies are from the Fermi level, and states are counted down to −12 eV, or −17 for Pa 6d and Al 3p. A shell may have gaps between its marks, so its centre is a mean and needn't be a level. Weight in a distant band can pull a mark far out, and the centre too.", "In reality the 5f states of Pa are much changed by spin–orbit coupling and by correlation, which are left out, so their figures are only a rough guide.", "Densities of states are of both spins, and are converged to about 5%, except beside narrow peaks and in dips. Those at the Fermi level are averaged over about 0.1 eV, so beside a steep edge they take in its tail.", "The rest of the states lies in shells that aren't named, such as most elements' outer s, or in no orbital, as between the atoms. Most metals' empty p shells aren't projected on, so their neighbours' counts and shares take in part of that weight.", "The d shell of Pa is wide enough to take in part of the neighbours' states, so its weight in the filled states and at the Fermi level can be too high.", "These states are calculated without spin–orbit coupling, which would split Ir 5d.", "The remaining notes are on the crystal's structure and ground state.", "Few compounds of Pa have been made, so a missing competing phase is likelier than usual.", "DFT can miss strong correlation in the 5f bands of protactinium, so the real states at the Fermi level may be quite different."], "values": {"filled_shells": {"Pa 6d": {"electrons_per_atom": 3.8, "centre_eV": -3.0, "lower_mark_eV": -6.3, "upper_mark_eV": -0.8}, "Pa 5f": {"electrons_per_atom": 1.7, "centre_eV": -0.72, "lower_mark_eV": -3.0, "upper_mark_eV": -0.1}, "Ir 5d": {"electrons_per_atom": 8.1, "centre_eV": -3.59, "lower_mark_eV": -5.4, "upper_mark_eV": -1.7}, "Al 3p": {"electrons_per_atom": 1.9, "centre_eV": -3.32, "lower_mark_eV": -7.1, "upper_mark_eV": -0.8}}, "states_at_the_fermi_level_per_eV_per_atom": 0.65, "mean_states_per_eV_per_atom_in_ranges_from_the_fermi_level": {"−1.5 to 0 eV": 0.48, "−0.3 to 0 eV": 0.67, "0 to 0.3 eV": 0.46, "0 to 1.5 eV": 1.11}, "shares_at_the_fermi_level_percent": {"Pa 5f": 53, "Al 3p": 29, "Pa 6d": 7, "Ir 5d": 4, "the rest": 7}, "states_at_the_fermi_level_per_eV_per_atom_of_its_element": {"Pa 6d": 0.33, "Pa 5f": 2.4, "Ir 5d": 0.19, "Al 3p": 0.26}}, "structure": {"cell": {"a": 4.301, "c": 6.914}, "sites": [["Pa", "1a", 0, 0, 0], ["Ir", "1b", 0, 0, 0.5], ["Al", "1c", 0.5, 0.5, 0], ["Al", "4i", 0, 0.5, 0.3054]], "relaxed_in": "r²SCAN", "starting_structure": "a calculated one from the Alexandria database"}, "ground_state": {"method": "r²SCAN", "program": "our DFT code", "energy_above_hull_meV_per_atom": 0, "magnetic_order": "none"}, "notes_on_the_results": {"notes": ["Within 1.5 eV of the Fermi level the density of states, per eV and atom and averaged over about 0.1 eV, is highest (2.62) at +1.15 eV. It stays above half of that from +0.88 to +1.43 eV. Within 1.5 eV of the Fermi level it is lowest (0.28) at +0.25 eV."]}, "run_times": {"this_property": ["Our DFT code, r²SCAN single point with density of states (7 atoms, 320 k-points, 2,250-point k-mesh for the density of states): 29 s on 4 vCPUs (Intel Xeon)."]}}